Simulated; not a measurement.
{"formula": "Ba5SrS6", "space_group": "C2/m", "property": "relaxed structure and formation energy", "method": {"name": "r²SCAN+rVV10", "program": "dft", "known_error": "On compounds with a large volume per atom in our tests, it missed measured formation enthalpies by 0.06 eV per atom and volumes by 1.7% on average. Its competing phases and elements may have used one too. Put on one zero, their energies agreed within 0.13 meV per atom in nine of ten, but about one magnetic run in fifty ended in another state."}, "notes": ["A learned potential took the relaxation's first steps, and DFT finished it. No distortion of lower symmetry was looked for, except any that an order of spins or orbitals brings, so the crystal may be unstable against one.", "The hull is built from a list of measured and predicted phases of these elements, in the same method. Most of those were relaxed by a learned potential and then loosely by DFT, which in a few left the potential's cell as it was.", "A label such as Ba1 counts that element's sites, in the structure's order.", "The formation energy is relative to bcc Ba, fcc Sr (ferromagnetic in r²SCAN+rVV10, unlike the real metal; the moments lower that metal by about 8 meV per Sr atom) and orthorhombic S₈.", "Our list of phases has no other structure of this formula, so none was compared.", "The gap in r²SCAN+rVV10 is typically 20 to 30% too narrow, by our tests."], "structure": {"cell": {"a": 7.757, "b": 13.432, "c": 7.753, "beta": 109.51}, "sites": [["Ba", "2a", 0, 0, 0], ["Ba", "4g", 0, 0.3328, 0], ["Ba", "4h", 0, 0.1666, 0.5], ["Sr", "2d", 0, 0.5, 0.5], ["S", "4i", 0.2572, 0, 0.7452], ["S", "8j", 0.2439, 0.3378, 0.7451]], "relaxed_in": "r²SCAN+rVV10", "before_relaxation": {"source": "a calculated one from the Alexandria database", "space_group": "C2/m", "cell": {"a": 7.836, "b": 13.571, "c": 7.83, "beta": 109.49}, "sites": [["Ba", "2a", 0, 0, 0], ["Ba", "4g", 0, 0.3333, 0], ["Ba", "4h", 0, 0.1667, 0.5], ["Sr", "2d", 0, 0.5, 0.5], ["S", "4i", 0.2571, 0, 0.7448], ["S", "8j", 0.244, 0.3377, 0.7453]]}}, "values": {"formation_energy_eV_per_atom": -2.446, "energy_above_hull_meV_per_atom": 10, "cohesive_energy_eV_per_atom": 5.07, "band_gap_eV": 2.53, "gap_is_direct": false, "least_direct_gap_eV": 2.66, "density_g_per_cm3": 4.22, "volume_Å3_per_atom": 31.73, "magnetic_order": "none", "dimensions_of_bonding": 3, "is_polar": false, "nearest_neighbours_Å": {"Sr–S": 3.09, "Ba–S": 3.16}, "neighbours": {"Ba1": "6 S (4 at 3.16 and 2 at 3.24 Å) [BaS₆ octahedron]", "Ba2": "6 S (4 at 3.16 and 2 at 3.24 Å) [BaS₆ octahedron]", "Ba3": "6 S at 3.17 Å [BaS₆ octahedron]", "Sr": "6 S at 3.09 Å [SrS₆ octahedron]", "S1": "1 Sr at 3.09 Å and 5 Ba (2 at 3.16, 2 at 3.17 and 1 at 3.24 Å)", "S2": "1 Sr at 3.09 Å and 5 Ba (2 at 3.16, 2 at 3.17 and 1 at 3.24 Å)"}, "lowest_mixture_of_other_formulas": [{"formula": "BaS", "space_group": "Fm-3m", "share_of_atoms": 0.833, "formation_energy_eV_per_atom": -2.448, "structure_is_from": "the Materials Project"}, {"formula": "SrS", "space_group": "Fm-3m", "share_of_atoms": 0.167, "formation_energy_eV_per_atom": -2.489, "structure_is_from": "the Materials Project"}], "energy_above_that_mixture_meV_per_atom": 10}, "notes_on_the_results": {"notes": ["Through their 6 S, Ba1 and Ba2 each share edges with 10 Ba and 2 Sr, and corners with 4 Ba (Ba–S–Ba 177°) and 2 Sr. Through its 6 S, Ba3 shares edges with 9 Ba and 3 Sr, and corners with 6 Ba (Ba–S–Ba 177°). Through its 6 S, Sr shares edges with 12 Ba, and corners with 6 Ba.", "The relaxed crystal is itself among the listed phases, one from Alexandria.", "No moments survive from a start with parallel spins.", "The band gap is indirect, from Γ to the zone-boundary point k = (0.5, 0.5, −0.5). The least direct gap lies at the zone-boundary point k = (0.5, 0.5, −0.5). Here k is in the reciprocal axes of the conventional cell."]}, "run_times": {"relaxation_and_ground_state": ["The learned potential PET-MAD, first guess at the structure, which DFT may not use (12 atoms): 13 s on 4 vCPUs (Intel Xeon).", "r²SCAN+rVV10 single point (12 atoms, 3×3×3 k-mesh, spin-polarised): 20 s on 4 vCPUs (AMD EPYC).", "r²SCAN+rVV10 single point (12 atoms, 5×5×5 k-mesh): 7 s on 16 vCPUs (AMD EPYC).", "r²SCAN+rVV10 relaxation (12 atoms, 3×3×3 k-mesh, 4 steps): 6 s on 16 vCPUs (AMD EPYC).", "r²SCAN+rVV10 single point with band energies, 2 runs (12 atoms, 3×3×3 k-mesh): 10 s (bands at 45 k-points) and 11 s (bands at 81 k-points) on 16 vCPUs (AMD EPYC).", "r²SCAN+rVV10 single point with band energies (12 atoms, 3×3×3 k-mesh, bands at 11 k-points): 14 s on 4 vCPUs (AMD EPYC).", "Together these used 12 vCPU-minutes."]}}